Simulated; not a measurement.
{"formula": "W5N6", "space_group": "P6_3/mcm", "property": "band gap", "method": {"name": "HSE06, without phonons or spin–orbit coupling, but for the values that name the coupling", "program": "dft", "known_error": "In our tests HSE06 closed several narrow gaps, of up to 0.3 eV, and an optical one of 0.75 eV. A zero can also be false where the real crystal has a lower symmetry."}, "notes": ["The calculation keeps the crystal's symmetry, so it could miss a gap that needs orbitals or charges to order, or atoms to pair."], "structure": {"cell": {"a": 4.876, "c": 11.231}, "sites": [["W", "2a", 0, 0, 0.25], ["W", "4c", "1/3", "2/3", 0.25], ["W", "4d", "1/3", "2/3", 0], ["N", "12k", 0.3331, 0, 0.1311]], "relaxed_in": "r²SCAN", "starting_structure": "a calculated one from the Open Quantum Materials Database"}, "values": {"band_gap_eV": 0.0, "band_gap_with_spin_orbit_eV": 0.0}, "ground_state": {"method": "r²SCAN", "program": "dft", "energy_above_hull_meV_per_atom": 10, "band_gap_eV": 0.0, "band_gap_with_spin_orbit_eV": 0.0, "magnetic_order": "none"}, "notes_on_the_results": {"notes": ["When HSE06 is made self-consistent with spin–orbit coupling, there is still no gap."]}, "run_times": {"this_property": ["HSE06 single point with band energies (22 atoms, 108 k-points, bands at 5 k-points): 2.1 min on 16 vCPUs (AMD EPYC).", "HSE06 single point (22 atoms, 108 k-points): 36 s on 16 vCPUs (AMD EPYC).", "r²SCAN+SOC single point with band energies (22 atoms, 147 k-points, with a search for the band edges over many further k-points): 24 s on 16 vCPUs (AMD EPYC).", "HSE06+SOC single point with band energies (22 atoms, 108 k-points, bands at 3 k-points): 11 min on 32 vCPUs (AMD EPYC).", "Together these used 6.6 vCPU-hours."]}}